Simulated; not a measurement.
{"formula": "Gd3Ga5O12", "space_group": "Ia-3d", "property": "the elastic constants, and the bulk, shear and Young's moduli, in a hybrid", "method": {"name": "small strains in a hybrid, starting from the crystal as relaxed in r²SCANh", "program": "dft", "run_in": "r²SCANh", "as_run": ["The DFT code strained the relaxed crystal in r²SCANh. Its stresses aren't corrected for its coarse k-mesh, since we make no such correction for a magnetic insulator."], "in_general": "The crystal is strained slightly along each independent direction, in the hybrid that relaxed it and its own magnetic order. Each cell's atoms are relaxed on a coarse k-mesh, and r²SCAN's change of stress on a fine one corrects for that, except in a magnetic or correlated insulator, or where a strain nearly closes r²SCAN's gap. The moduli are Hill's means at 0 K. The DFT code relaxes the crystal and each strained cell's atoms, and gives the stresses. Our own scripts combine them and fit the constants."}, "notes": ["The DFT code strained the relaxed crystal in r²SCANh. Its stresses aren't corrected for its coarse k-mesh, since we make no such correction for a magnetic insulator."], "values": {"bulk_modulus_in_GPa": 179, "shear_modulus_in_GPa": 90, "Young's_modulus_in_GPa": 231}, "structure": {"cell": {"a": 12.349}, "sites": [["Gd", "24c", 0.125, 0, 0.25], ["Ga", "16a", 0, 0, 0], ["Ga", "24d", 0.375, 0, 0.25], ["O", "96h", 0.0288, 0.0538, 0.6492]], "relaxed_in": "r²SCANh", "starting_structure": "a measured one from the Crystallography Open Database"}, "notes_on_the_results": {"notes": ["Elastic constants in GPa (atoms relaxed under strains of about 1%, averaged over magnetic domains): C₁₁ = 294, C₁₂ = 121, C₄₄ = 92.0.", "A polycrystal, by Hill's mean: bulk modulus 179 GPa, shear modulus 89.7 GPa, Young's modulus 231 GPa, Poisson's ratio 0.28."]}, "run_times": {"this_calculation": ["r²SCANh relaxation in a fixed cell for the elastic constants, 5 runs (80 atoms, 2 k-points, spin-polarised): from 8.2 min (2 steps) to 60 min (6 steps) on 32 vCPUs, summing to 2.8 h.", "r²SCANh relaxation in a fixed cell for the elastic constants, with its SCF unconverged (80 atoms, 2 k-points, spin-polarised): 17 min on 32 vCPUs (AMD EPYC).", "Together these used 98 vCPU-hours."]}}